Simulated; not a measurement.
{"formula": "CaCo4Ge6", "space_group": "I-42m", "property": "Bader charges", "method": {"name": "r²SCAN, with Bader's analysis of the density", "program": "our DFT code", "known_error": "In our tests on over 100 crystals, our DFT code's and VASP's mean charges of an element differed by 0.01 e in the median, and by about 0.3 e at most, in perchlorates, where our DFT code's match a calculation with all the electrons."}, "notes": ["A Bader charge is not an oxidation state: in a salt it's usually smaller, and in an alloy it also counts how the atoms share the space.", "Our own script averages the atoms' charges, and gives any maximum of the density on a bond between two like atoms of a non-metal or metalloid to those atoms.", "Electrons between the atoms, as in an electride, count as an atom's unless the density has a maximum there.", "The remaining notes are on the crystal's structure and ground state.", "r²SCAN puts the magnetic metals Cr, Fe and Co too low in energy beside many of their compounds, so one that has been made can seem unstable, most of all where that element is among its competing phases."], "values": {"mean_charges_e": {"Ca": 1.36, "Co": -0.32, "Ge": -0.01}, "mean_basin_volumes_Å3": {"Ca": 12.3, "Co": 12.4, "Ge": 17.2}}, "structure": {"cell": {"a": 6.226, "c": 8.524}, "sites": [["Ca", "2a", 0, 0, 0], ["Co", "8i", 0.1709, 0.1709, 0.4153], ["Ge", "4c", 0, 0.5, 0], ["Ge", "8i", 0.1783, 0.1783, 0.6987]], "relaxed_in": "r²SCAN", "starting_structure": "a calculated one from the Open Quantum Materials Database"}, "ground_state": {"method": "r²SCAN", "program": "our DFT code", "energy_above_hull_meV_per_atom": 4, "magnetic_order": "none"}, "run_times": {"this_property": ["Our DFT code, r²SCAN single point with Bader charges (11 atoms, 8×8×8 k-mesh): 57 s on 4 vCPUs (AMD EPYC)."]}}